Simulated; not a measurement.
{"step": "AlHCl* → AlCl* + H*", "face": "NiAl(110)", "about": "Part of a network of reactions for the thermal atomic layer deposition of NiAl on itself. The slab was cut from the crystal at rev-vdW-DF2's lattice (a = 2.881 Å), and is 6.2 Å thick, with its lowest 50% of atoms held and Al and Ni outermost. In rev-vdW-DF2 it had the lowest surface energy of 8 endings of 5 low-index faces that aren't polar, each in its smallest cell, at chemical potentials midway between those of the film's equilibria with its two neighbouring solids. In rev-vdW-DF2's tests of this slab with Cl, CO and an adatom, a finer k-mesh than the energies' moved an energy of adsorption by up to 0.02 eV (1.2%), a wider cell (where the site was the same) by 0.01 eV (1.1%), and more held layers by 0.04 eV (2.9%), where the percentages are of those energies' mean size.", "method": "Plane-wave PAW DFT in our DFT code. rev-vdW-DF2 made the structures and vibrations, from starts that learned potentials proposed, and r²SCAN+rVV10, optB88-vdW and RPBE are single points on those structures. optB88-vdW is close kin to rev-vdW-DF2, so their agreement shows little, and RPBE has no dispersion, so it binds large fragments too weakly. A star marks what is adsorbed. Each fragment is alone in its cell on a clean face, where a film that grows is crowded and rough. Energies are electronic, with no zero-point energy unless they say so. The slab is Al32Ni32, with its lowest 32 atoms held, in a cell of 0.94 nm² by 22.5 Å, with a dipole correction. Its k-mesh is 2×2 shifted for structures and 3×3 for energies, which are extrapolated from a Gaussian smearing of 0.2 eV. Each energy had a search for lower electronic states. rev-vdW-DF2's also tested for a magnet, and the other methods have spin only where it found one. Wavenumbers are with the slab held still, so by the reduced mass the stretch of a bond to one of its atoms is too low, by up to about half where that atom is much the lighter. Reactants and products are each at their lowest found, and apart, from runs that aren't among those timed here. Atoms count as bonded within 1.22 times the sum of their covalent radii plus 0.1 Å, and hollows of different stacking aren't told apart.", "search": "The learned potential PET-MAD began 18 scans and 40 guesses with the bonds half made, and refined the lowest, which it also tried at 24 other places. Another learned potential climbed from 32 copies of the lowest tops. DFT tried 1 of the lowest paths, and a lower one may exist. Moves between sites and conformers are taken to be faster than the step. One calculator jumped between all these structures, which is the likely cause of any warning on its trajectory's energy.", "known_errors": ["Against 15 barriers of small molecules on Ru, Rh, Ir and NiAl, derived from measurements (three are those of functionals that match molecular beams, one of them RPBE), the mean absolute error was 0.41 eV (46% of the mean size) in rev-vdW-DF2, 0.50 (55%) in r²SCAN+rVV10, 0.35 (39%) in optB88-vdW and 0.16 (18%) in RPBE. On average rev-vdW-DF2 put the 7 from the gas 0.56 eV (77%) too low, the 5 splittings on the surface 0.29 eV (31%) too low and the 3 recombinations 0.28 eV (22%) too high. In rev-vdW-DF2, 29 differences between them of over 0.2 eV (0.87 on average) were 58% off, and 86% had the right sign. So rev-vdW-DF2 missed our pass mark (0.2 eV and 25%, with differences under 50% off and 85% right in sign). RPBE met it. Trends between faces are barely tested. No measured case had a halogen, a precursor or a large ligand, or was on Mo or a silicide.", "In all 26 whole reactions that were checked against tabulated enthalpies (of metal halides, carbonyls and RuO₄), all four methods put the way from the gaseous precursor to the film too far uphill, by a mean 1.6 to 1.9 eV a molecule (47% to 57% of the mean size). Their spread doesn't show this error, and how it's shared among the steps is unknown.", "A random 162 steps were searched again on PET-MAD alone, about three times as hard and from another seed. In rev-vdW-DF2 its top was over 0.1 eV lower (about 14% of a typical barrier) in 24, and that much higher in 11. Only 10 of the lower ones were converged saddles that lead to the products, and those were at most 0.5 eV lower.", "As a test of the program alone, VASP made r²SCAN+rVV10 single points on the same structures for 1099 steps of smaller fragments without spin. Its barriers differed from our DFT code's by a mean 0.004 eV (0.6% of their mean size), and by at most 0.03."], "outcome": "The top is a saddle that was converged on DFT's forces, with a negative curvature along its mode. DFT relaxations from its two sides gave the structures before and after it. Those could stop at 0.05 eV/Å, so either may be a shelf and no true minimum.", "top_above_the_reactants_eV": {"rev-vdW-DF2": 0.06, "r²SCAN+rVV10": 0.06, "optB88-vdW": 0.08, "RPBE": 0.07, "range": "0.02 eV, of values near zero (0.02 eV without RPBE)"}, "reaction_energy_eV": {"rev-vdW-DF2": -0.17, "r²SCAN+rVV10": -0.2, "optB88-vdW": -0.14, "RPBE": -0.15, "range": "0.06 eV, 36% of their mean size (0.06 eV without RPBE)", "signs": "agree"}, "rates": {"about": "By transition-state theory, at kT/h over the highest in free energy of the top and the two sides, with no tunnelling, diffusion or count of equivalent paths. Where two fragments meet, a constant is per site, and is to be multiplied by both coverages. The adsorbate's atoms vibrate harmonically on a rigid slab, with imaginary modes and those under 50 cm⁻¹ raised to that, which understates the entropy of what is loosely bound.", "°C": [200, 300, 400], "forward": {"rev-vdW-DF2_zero_point_change_to_the_top_eV": -0.05, "rev-vdW-DF2_prefactor_over_the_top_at_300_°C_per_s": "9.7e+12", "log10_rate_constant_per_s": {"rev-vdW-DF2": [12.8, 12.8, 12.9], "r²SCAN+rVV10": [12.8, 12.9, 12.9], "optB88-vdW": [12.6, 12.7, 12.8], "RPBE": [12.6, 12.7, 12.8], "range": [0.2, 0.2, 0.1], "range_without_RPBE": [0.2, 0.2, 0.1]}}, "backward": {"rev-vdW-DF2_zero_point_change_to_the_top_eV": -0.03, "rev-vdW-DF2_prefactor_over_the_top_at_300_°C_per_s": "1.0e+13", "log10_rate_constant_per_s": {"rev-vdW-DF2": [10.8, 11.3, 11.6], "r²SCAN+rVV10": [10.5, 11.0, 11.3], "optB88-vdW": [11.0, 11.4, 11.7], "RPBE": [10.9, 11.3, 11.6], "range": [0.5, 0.4, 0.4], "range_without_RPBE": [0.5, 0.4, 0.4]}}}, "in_rev-vdW-DF2": {"apart": {"AlHCl*": "Al to 2 Al and 2 Ni; H to 1 Ni", "AlCl*": "Al to 2 Al and 2 Ni", "H*": "H to 1 Al and 2 Ni"}, "along_the_path": {"before": {"eV_against_the_top_on_the_structures_mesh": -0.07, "parting_Al1–H3_Å": 1.89, "bonded": "Al to 2 Al and 2 Ni; H to 1 Ni"}, "top": {"eV_against_the_top_on_the_structures_mesh": 0.0, "parting_Al1–H3_Å": 2.44, "bonded": "Al to 2 Al and 2 Ni; H to 1 Ni"}, "after": {"eV_against_the_top_on_the_structures_mesh": -0.14, "parting_Al1–H3_Å": 3.12, "bonded": "Al to 2 Al and 2 Ni; H to 2 Ni"}}, "at_the_top": {"bonds_to_the_slab_Å": {"Al1–Ni(s)": [2.32, 2.36], "Al1–Al(s)": [2.78, 2.82], "H3–Ni(s)": [1.54]}, "own_bonds_Å": {"Al1–Cl2": 2.1}, "bader_charge_e": 0.37, "bader_charges_e": {"Al1": 1.51, "Cl2": -0.8, "H3": -0.34}, "work_function_eV": {"clean": 4.89, "with_it": 5.14}, "d_band_centre_of_the_bonded_atoms_when_clean_eV": -1.53, "largest_move_of_a_slab_atom_Å": 0.18, "wavenumbers_cm-1": "319i 42 54 146 176 185 353 560 1649", "structure_Å": "Al1 0.00 0.00 1.77; Cl2 0.00 0.08 3.87; H3 0.91 2.19 1.23; Al(s) -1.73 1.26 -0.06; Al(s) 1.76 -1.17 -0.03; Ni(s) 0.88 1.28 -0.01; Ni(s) -0.80 -1.11 -0.11"}}, "run_times": ["a search for a fragment's poses with the learned potential PET-MAD (67 atoms): 156 s on 16 vCPUs (AMD EPYC).", "a search for a step's saddles with the learned potential PET-MAD (67 atoms): 268 s on 16 vCPUs (AMD EPYC).", "rev-vdW-DF2 search for a saddle and its ends in our DFT code, with the learned potential PET-MAD choosing the steps (67 atoms): 206 s on 16 vCPUs (AMD EPYC).", "rev-vdW-DF2 relaxation of a slab in our DFT code (64 atoms): 23 s on 16 vCPUs (AMD EPYC).", "rev-vdW-DF2 single point on a slab in our DFT code, with a search for lower electronic states, 3 runs (64 to 67 atoms): 11 to 209 s each on 16 vCPUs (AMD EPYC).", "r²SCAN+rVV10 single point on a slab in our DFT code, with a search for lower electronic states, 2 runs (64 to 67 atoms): 71 to 98 s each on 16 vCPUs (AMD EPYC).", "optB88-vdW single point on a slab in our DFT code, with a search for lower electronic states, 2 runs (64 to 67 atoms): 18 to 27 s each on 16 vCPUs (AMD EPYC).", "RPBE single point on a slab in our DFT code, with a search for lower electronic states, 2 runs (64 to 67 atoms): 17 to 23 s each on 16 vCPUs (AMD EPYC).", "searches for saddles and their ends with a learned potential, and not DFT (67 atoms): 18 s on one shared H100.", "rev-vdW-DF2 force constants of an adsorbate by finite differences in our DFT code (67 atoms): 179 s on 16 vCPUs (AMD EPYC)."]}